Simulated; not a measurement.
{"formula": "Ba2Sr3InAl5", "space_group": "P-6m2", "property": "surface energy and work function", "of": {"face": "(0 0 0 1)", "terminations": ["SrIn, with Ba at 2.18 Å beneath it as cut", "Ba, with Al at 1.29 Å beneath it as cut"]}, "method": {"name": "r²SCAN on a slab", "program": "dft", "known_error": "In our r²SCAN tests, work functions were 0.2 eV too low on average and up to 0.7 (37 faces of 16 crystals), and five elements' mean surface energies within 21% of measurement; compounds' are untested."}, "notes": ["The surface stress is rough: in our test on one face of a metal, it went from 0.8 to 1.9 N/m with the mesh and the thickness.", "The slab's two sides differ, so its energy and stress are their means, and any pair of numbers is in the order of the terminations.", "The slab is bare and stoichiometric. A learned potential (PET-OMat) chose its cut and starting positions, from which r²SCAN relaxed it, with its middle held. A reconstruction may have been missed, and no other thickness was tried."], "values": {"mean_surface_energy_J_per_m2": 0.54, "work_function_eV": [2.94, 2.04], "mean_tensile_surface_stress_averaged_over_directions_N_per_m": 0.4, "outer_atoms_move_out_from_slab_middle_A": [{"Sr": 0.07, "In": -0.42}, {"Ba": -0.09}]}, "structure": {"cell": {"a": 5.942, "c": 11.029}, "sites": [["Ba", "2g", 0, 0, 0.1979], ["Sr", "1c", "1/3", "2/3", 0], ["Sr", "2i", "2/3", "1/3", 0.3305], ["In", "1e", "2/3", "1/3", 0], ["Al", "2h", "1/3", "2/3", 0.3151], ["Al", "3k", 0.1593, 0.8407, 0.5]], "relaxed_in": "r²SCAN", "starting_structure": "a calculated one from the Open Quantum Materials Database", "slab": {"atoms": 11, "thickness_A": 11.0, "surface_cell": {"a": 5.94, "b": 5.94, "gamma": 120.0}}}, "ground_state": {"method": "r²SCAN", "program": "dft", "energy_above_hull_meV_per_atom": 0, "magnetic_order": "none"}, "notes_on_the_results": {"notes": ["The cut breaks 9.8 Ba–In (4.07 Å), 9.8 Ba–Sr (4.07 Å), 3.3 Ba–Ba (4.37 Å), 3.3 Sr–Al (3.47 Å) and 3.3 Sr–In (3.65 Å) bonds per nm², for the two new faces together.", "Another cut of this face gives 0.58 J/m², as the mean of its two sides.", "Another cut of this face gives 0.66 J/m²."]}, "run_times": {"this_property": ["The learned potential PET-OMat, first guess at the structure, which DFT may not use (11 atoms): 9 s on 4 vCPUs (AMD EPYC).", "The learned potential PET-OMat, screening and relaxations of candidate slabs, 3 runs (at most 112 atoms): from 69 s (1 face) to 3.5 min (12 faces) on 16 vCPUs, summing to 5.9 min.", "r²SCAN relaxation in a fixed cell, 7 runs (cell with vacuum): from 17 s (11 atoms, 49 k-points, 4 steps) to 3.3 min (33 atoms, 21 k-points, 5 steps) on 16 vCPUs, summing to 9.7 min.", "r²SCAN single point, 2 runs (11 atoms): 36 s (100 k-points, cell with vacuum) and 48 s (600 k-points) on 4 vCPUs (Intel Xeon).", "r²SCAN single point, 10 runs: from 45 s (22 atoms, 50 k-points, cell with vacuum) to 2.3 min (33 atoms, 50 k-points, cell with vacuum) on 16 vCPUs (Intel Xeon), summing to 14 min.", "Together these used 8.0 vCPU-hours.", "These runs were for 7 cuts of its faces together."]}}